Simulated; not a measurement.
{"formula": "GaAlP2", "space_group": "P-4m2", "property": "point defect", "of": {"defect": "P on Ga's site"}, "method": {"name": "HSE06 supercell at one k-point, with the atoms held where r²SCAN left them after a search in PBEsol, and corrected for its size", "program": "VASP 6.6.1, with our DFT code for the band gap and the permittivities, and pydefect 0.10.1 for the correction", "known_error": "This sort of defect wasn't checked systematically, but donors' levels deeper than 0.1 eV were 0.3 eV from measured ones on average, and anion vacancies' 0.5 eV."}, "notes": ["Charges from +2 to −2 were calculated, in a supercell of 48 atoms whose images lie 10.2 Å apart. There, at one mean-value k-point, away from Γ, VASP relaxed 17 defect structures with PBEsol, and then, with r²SCAN, the best at each charge that the defect held. A relaxation stops, often at its first step in the second functional, once it is predicted to gain under 4 meV more in the first or 8 meV in the second, and that gain is counted. One that runs out of steps may have up to 50 meV left. The size correction (after Kumagai and Oba) uses a static permittivity of 10.4 to 10.5 by axis.", "Only the nearest neighbours are listed, so longer bonds may be left out.", "The remaining notes are on the crystal's structure and ground state.", "The gap in r²SCAN is typically 20 to 30% too narrow, by our tests."], "caution": "Some of these results are doubtful; see the notes after them.", "values": {"host_band_gap_eV": 2.29, "stable_charges": [2, 1, 0, -1], "transition_levels": [{"charges": "+2/+1", "above_valence_band_eV": 1.16, "below_conduction_band_eV": 1.13}, {"charges": "+1/0", "above_valence_band_eV": 1.36, "below_conduction_band_eV": 0.93}, {"charges": "0/-1", "above_valence_band_eV": 2.23, "below_conduction_band_eV": 0.05}]}, "structure": {"cell": {"a": 3.867, "c": 5.464}, "sites": [["Ga", "1a", 0, 0, 0], ["Al", "1c", 0.5, 0.5, 0.5], ["P", "2g", 0, 0.5, 0.2501]], "relaxed_in": "r²SCAN", "starting_structure": "a calculated one from the Materials Project"}, "ground_state": {"method": "r²SCAN", "program": "our DFT code", "energy_above_hull_meV_per_atom": 4, "magnetic_order": "none"}, "notes_on_the_results": {"notes": ["VASP then ran HSE06 on five of the defect's structures and on the perfect cell, with the atoms held. Those are the states that were stable in r²SCAN or might become so, and the hybrid hasn't tested any other charge. The valence-band top is the perfect cell's highest level, moved by r²SCAN's step from its k-point to the true top, and the gap of 2.3 eV is HSE06's by our DFT code.", "As the Fermi level rises through the gap, the defect's charge goes from +2 to +1, then 0, then −1. (+2/+1) lies 1.16 eV above the valence-band top and 1.13 eV below the conduction-band bottom. (+1/0) lies 1.36 eV above the valence-band top and 0.93 eV below the conduction-band bottom. (0/−1) lies 2.23 eV above the valence-band top and 0.05 eV below the conduction-band bottom.", "Counting from the valence-band top, the study from r²SCAN's energies, in the same gap, has (+2/+1) at 1.04 eV; (+1/0) at 1.39 eV; (0/−1) at 2.11 eV.", "At a charge of +2, it has 4 P at 2.24 Å, where Ga had 4 P at 2.37 Å. At a charge of +1, with one unpaired electron and 73% of the atoms' spin on four P, it has 4 P at 2.29 to 2.36 Å, where Ga had 4 P at 2.37 Å. At a charge of 0, it has 3 P at 2.23 Å, where Ga had 4 P at 2.37 Å (of which 1 P is now 3.53 Å away), and lies 1.2 Å off the site. At a charge of −1, with one unpaired electron and 72% of the atoms' spin on three P, it has 3 P at 2.27 to 2.33 Å, where Ga had 4 P at 2.37 Å (of which 1 P is now 3.30 Å away), and lies 1.0 Å off the site.", "The charge +1 is stable by only 0.10 eV, which is within this method's error, so it may not be stable at all. The level (0/−1) lies so near the conduction-band bottom that the charge −1 may not be stable.", "Another form of this crystal is 1 meV per atom lower, so this one may be unstable to a distortion that this supercell can't hold."]}, "run_times": {"this_property": ["Our DFT code, r²SCAN single point (4 atoms, 108 k-points): 3 s on 4 vCPUs (AMD EPYC 9R45).", "Our DFT code, HSE06 single point with band energies (4 atoms, 108 k-points, bands at 1 k-point): 12 s on 16 vCPUs (Intel Xeon).", "Our DFT code, r²SCAN single point with band energies (4 atoms, 216 k-points, bands at 4 k-points): 5 s on 4 vCPUs (Intel Xeon 6975P-C).", "Our DFT code, r²SCAN DFPT Γ-point phonons, permittivity and Born charges with their ground state (4 atoms, 245 k-points, 700-point k-mesh for the density and further k-points of its own for the field's response): 22 s on 4 vCPUs (Intel Xeon 6975P-C).", "pydefect, finite-size charge corrections, 21 runs: 1 to 3 s each on 4 vCPUs, summing to 45 s.", "Its runs, timed or not, include those on the perfect crystal, and the semilocal search for the defect's structures."]}}